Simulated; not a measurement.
{"formula": "LaAuGe3", "space_group": "I4mm", "property": "electric field gradients and quadrupole couplings", "method": {"name": "r²SCAN", "program": "dft", "known_error": "These runs use's own PAW data, which differ from the ground state's."}, "notes": ["The gradients are for atoms at rest. Vzz is the tensor's principal value of largest size. A coupling is the size of eQVzz/h, for the isotope's tabulated quadrupole moment Q (Stone, IAEA, INDC(NDS)-0833, 2021). A site's number counts its element's sites in the structure's order.", "Spin–orbit coupling is left out, which can move the gradients at and beside Au. In our tests it moved some heavy elements' by next to nothing, and Bi's in Bi₂Se₃ by over half."], "caution": "Some of these results are doubtful; see the notes after them.", "values": {"sites": {"La": {"Vzz_1e21_V_per_m2": -4.02, "asymmetry": 0.0, "isotope": "139La", "quadrupole_coupling_size_MHz": 20.0, "highest_NQR_line_MHz": 4.29}, "Au": {"Vzz_1e21_V_per_m2": -7.73, "asymmetry": 0.0, "Vzz_axis": "along c (towards a neighbouring Ge)", "isotope": "197Au", "quadrupole_coupling_size_MHz": 102, "highest_NQR_line_MHz": 51.1}, "Ge1": {"Vzz_1e21_V_per_m2": -7.94, "asymmetry": 0.0, "isotope": "73Ge", "quadrupole_coupling_size_MHz": 37.6, "highest_NQR_line_MHz": 6.27}, "Ge2": {"Vzz_1e21_V_per_m2": -9.34, "asymmetry": 0.24, "isotope": "73Ge", "quadrupole_coupling_size_MHz": 44.2, "highest_NQR_line_MHz": 7.34}}}, "structure": {"cell": {"a": 4.722, "c": 9.553}, "sites": [["La", "2a", 0, 0, 0], ["Au", "2a", 0, 0, 0.3675], ["Ge", "2a", 0, 0, 0.632], ["Ge", "4b", 0, 0.5, 0.2487]], "relaxed_in": "r²SCAN", "starting_structure": "a calculated one from the Alexandria database"}, "ground_state": {"method": "r²SCAN", "program": "dft", "energy_above_hull_meV_per_atom": 102, "magnetic_order": "none"}, "notes_on_the_results": {"notes": ["By Löwdin's projections in the DFT code, Au's d orbitals hold 9.52 electrons, and dxy + dx²−y² − (dxz + dyz)/2 − dz² is −0.01, with z along the axis of Vzz. These counts move charge from anions to cations, so they compare only between sites with like neighbours, and to about 0.03 electron. A positive imbalance makes Vzz more positive, but uneven p orbitals, which aren't counted, often outweigh it.", "The gradient at Au is less sure than the known error says. Those of linear gold(I) were 11 to 38% too small, and those of square-planar gold(III) up to 1.9 mm/s off, most of all where the measured one is near zero.", "At La, Ge1 and Ge2, a coarser mesh of k-points may change the gradient by up to a quarter, or by 0.04 × 10²¹ V/m² where it is small."]}, "run_times": {"this_property": ["r²SCAN single point with electric field gradients (5 atoms, 3,456 k-points): 1.8 min on 4 vCPUs (Intel Xeon).", "r²SCAN single point with electric field gradients on a coarser k-mesh as a check (5 atoms, 2,025 k-points): 32 s on 4 vCPUs (Intel Xeon).", "r²SCAN single point (5 atoms, 864 k-points): 22 s on 4 vCPUs (AMD EPYC).", "Together these used 11 vCPU-minutes."]}}